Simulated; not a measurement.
{"formula": "FeAsS", "space_group": "P2_1/c", "property": "point defect", "of": {"defect": "F on S's site"}, "method": {"name": "r²SCAN supercell at one k-point, searched from several starting structures in PBEsol, corrected for its size, and set against HSE06's band edges", "program": "VASP 6.6.1, with our DFT code for the band edges and the permittivity, and pydefect 0.10.1 for the correction"}, "notes": ["Charges from +1 to −3 were calculated, in a supercell of 72 atoms whose images lie 10.7 Å apart. There, at one mean-value k-point, away from Γ, VASP relaxed 20 defect structures with PBEsol, and then, with r²SCAN, the best at each charge that the defect held. A relaxation stops, often at its first step in the second functional, once it is predicted to gain under 4 meV more in the first or 8 meV in the second, and that gain is counted. One that runs out of steps may have up to 50 meV left. The size correction (after Kumagai and Oba) uses a static permittivity of 29 to 33 by axis.", "F₂ is taken as no richer than at 1000 K and 1 bar, and all else is at 0 K."], "caution": "Some of these results are doubtful; see the notes after them.", "structure": {"cell": {"a": 5.697, "b": 5.643, "c": 5.714, "beta": 111.72}, "sites": [["Fe", "4e", 0.2126, 0.0087, 0.2038], ["As", "4e", 0.3527, 0.6304, 0.1288], ["S", "4e", 0.1523, 0.1304, 0.8225]], "relaxed_in": "r²SCAN", "starting_structure": "a measured one from the Crystallography Open Database"}, "values": {"host_band_gap_eV": 1.28, "stable_charges": [1, 0, -1], "transition_levels": [{"charges": "+1/0", "above_valence_band_eV": 0.47, "below_conduction_band_eV": 0.81}, {"charges": "0/-1", "above_valence_band_eV": 1.27, "below_conduction_band_eV": 0.01}], "formation_energy_with_fermi_level_at_valence_band_top_eV": {"+1": 1.73, "0": 2.2, "-1": 3.48, "-2": 4.92, "-3": 6.59}, "formation_energy_with_fermi_level_in_mid_gap_eV": 2.2, "growth_for_these_energies": {"favours_the_defect": "most", "chemical_potentials_from_elements_at_0_K_eV": {"F": -3.36, "S": -0.7}, "in_equilibrium_with": ["elemental As", "solid FeS from the Materials Project", "solid FeAs₂ from the Materials Project", "solid FeF₃ from the Materials Project"]}, "unpaired_electrons": {"+1": 0, "0": 1, "-1": null}, "capture_of_a_carrier": {"charge_before": 1, "captures": "electron", "zero_phonon_line_eV": 0.81, "relaxation_energy_eV": 0.19, "mean_phonon_energy_meV": 37, "huang_rhys_factor": 5.1, "classical_barrier_to_nonradiative_capture_eV": 0.51, "emission_peak_if_radiative_eV": 0.62, "emission_width_at_300_K_eV": 0.25}}, "ground_state": {"method": "r²SCAN", "program": "our DFT code", "energy_above_hull_meV_per_atom": 5, "magnetic_order": "none"}, "notes_on_the_results": {"notes": ["Aligned by the mean electrostatic potential, HSE06's valence-band top lies 0.34 eV below r²SCAN's, and its conduction-band bottom 0.14 eV above r²SCAN's, whose gap is 0.81 eV with the supercell's settings. Unless it is said below, a deep level stays put while those edges move, so its depth changes by that edge's shift.", "At a charge of +1, it has 3 Fe at 2.03 to 2.32 Å, where S had 3 Fe at 2.17 to 2.21 Å and 1 As at 2.37 Å (of which 1 As is now 2.67 Å away). At a charge of 0, with one unpaired electron and 63% of the atoms' spin on two Fe, it has 3 Fe at 2.13 to 2.31 Å, where S had 3 Fe at 2.17 to 2.21 Å and 1 As at 2.37 Å (of which 1 As is now 2.60 Å away). At a charge of −1, it has 3 Fe at 2.19 to 2.39 Å and 1 As at 2.48 Å, where S had 3 Fe at 2.17 to 2.21 Å and 1 As at 2.37 Å.", "These energies put the crystal 5 meV per atom above its competing phases of other formulas, which is within the functional's error, so it is taken as level with them, which narrows the chemical potentials' range or fixes them.", "At a charge of +1 the defect can capture an electron from the conduction-band bottom, which frees 0.81 eV. The atoms then move, by 1.2 amu^½ Å in mass-weighted distance, and give 0.19 eV to phonons, so the emission peaks at 0.62 eV. Of that relaxation, 0.02 eV is the correction for the cell's size, mostly for the ions' polarisation beyond it. The motion and its forces are only those within the cell. By the forces that set off that motion, the phonons' mean energy is 37 meV, and so the Huang–Rhys factor is 5.1. That makes the band 0.20 eV wide at half its height in the cold, and 0.25 eV at 300 K. The two states' parabolas cross 0.51 eV up, which is the classical barrier to capture without light. Any error in HSE06's gap passes into these energies. Stiff modes rule the phonons' mean energy, so the Huang–Rhys factor is a lower bound. In our tests in GaN, this method's emission peaks were 0.15 to 0.9 eV too low.", "The spin isn't settled, since with two unpaired electrons the charge of −1 lies only about 0.08 eV higher than with none.", "At a charge of −2 and −3, where it isn't stable, the last carriers may be the band's own, which only so small a cell holds near the defect. The level (0/−1) lies inside r²SCAN's own conduction band, and would leave the gap if it moved with that edge to HSE06's. The level (0/−1) lies so near the conduction-band bottom that the charge −1 may not be stable. Each charge's spin was chosen at a k-point that splits degenerate levels, and in PBEsol unless another came close there, so a higher one may be the true one. Only the nearest neighbours are listed, so longer bonds may be left out. HSE06 may make the gap of a non-magnetic compound of Fe far too wide, as it does pyrite's by over 1 eV, so levels may lie nearer one edge or both than is given. The edges' error also passes into the formation energies of charged states, and of those with a shallow or localised carrier.", "The remaining notes are on the crystal's structure and ground state.", "At its size, the gap in r²SCAN is typically 20 to 40% too narrow, by our tests, and can be under half the real one."], "on_the_method": {"known_error": "Twenty donors' levels were 0.15 eV from measured ones on average, but the seven deeper than 0.1 eV were 0.4 off and the worst 1.4; formation energies were 0.5 eV off for Schottky and Frenkel pairs, nearly all in halides, and a like calculation of neutral oxygen vacancies was 0.8 eV off."}}, "run_times": {"this_property": ["Our DFT code, r²SCAN single point (12 atoms, 48 k-points): 8 s on 4 vCPUs (AMD EPYC).", "Our DFT code, HSE06 single point with band energies (12 atoms, 96 k-points, bands at 7 k-points): 3.3 min on 16 vCPUs (AMD EPYC).", "Our DFT code, HSE06 single point (12 atoms, 96 k-points): 1.8 min on 16 vCPUs (AMD EPYC).", "Our DFT code, r²SCAN single point with band energies (12 atoms, 5×5×5 k-mesh, bands at 4 k-points): 16 s on 4 vCPUs (AMD EPYC).", "Our DFT code, r²SCAN DFPT Γ-point phonons, permittivity and Born charges with their ground state (12 atoms, 150 k-points, further k-points of its own for the field's response): 57 s on 16 vCPUs (AMD EPYC).", "pydefect, finite-size charge corrections, 23 runs: 2 to 3 s each on 4 vCPUs (AMD EPYC), summing to 53 s.", "Its runs, timed or not, include those on the perfect crystal, and any on an element, but not those behind its hull of competing phases."]}}